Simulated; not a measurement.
{"step": "Si–H + H′₂ → Si–H′ + HH′", "site": "a dangling bond on Si, backed by three N", "place": "5.1 Å into the amorphous Si₃N₄ from interface 2, the N face, (000-1), of Al₀.₂₅Ga₀.₇₅N under Si₃N₄", "stack": "Si₃N₄ on the polar faces of Al₀.₂₅Ga₀.₇₅N", "series": ["a molecule that takes the H off one passivated site (at H166, a dangling bond on Si, backed by three N) in a stack of Si₃N₄ on the polar faces of Al₀.₂₅Ga₀.₇₅N, by the molecule", "the step X–H + H′₂ → X–H′ + HH′ (X is the site's own atom), at the dangling bonds in a stack of Si₃N₄ on the polar faces of Al₀.₂₅Ga₀.₇₅N", "X–H + H′₂ → X–H′ + HH′ (X is the site's own atom), at the dangling bond that H166 leaves in a stack of Si₃N₄ on the polar faces of Al₀.₂₅Ga₀.₇₅N, and in stacks of the same bonding, by the channel's share of Al"], "model": "The clean cell has 292 atoms and is 11.5 × 11.5 Å in the plane. It repeats 12 Å of Al₀.₂₅Ga₀.₇₅N and 11 Å of amorphous Si₃N₄, with no vacuum. In the plane the Al₀.₂₅Ga₀.₇₅N has r²SCAN's lattice constant of GaN (a = 3.184 Å). About a quarter of each plane's cations are Al, at random, but its band edges are an ordered alloy's. The film is one small network of about 3.0 g/cm³, which stands in for the glass. 10% of its atoms are H, which its band edges and permittivity leave out. Interface 1 has ten Ga–N and three Al–N bonds to the film. Interface 2 has seven N–Si bonds to the film, with three threefold N atoms left unbonded to it. Both faces' bonding was chosen by counting electrons, to fill every bond and to offset the crystal's polarisation. In r²SCAN the highest filled level, which lies mostly on N in the film, is 0.5 eV over the channel's valence edge. The cell has one twofold N atom, five fourfold N atoms and one fivefold Si atom. The cell has the bonds of a model of Si₃N₄ on the polar faces of GaN. That is one of 48 networks that were annealed by switching bonds under a model of springs, with 21 H atoms on chosen sorts of site. The learned potential PET-MAD relaxed the lowest, and r²SCAN chose among eight for a low energy, a clean gap, a small field in the channel and a usual density. The cell was aged until 47 anneals and pushes with PET-MAD proposed nothing that r²SCAN put 0.01 eV lower. r²SCAN then relaxed its atoms and its period. A real interface has many local structures, and this is only one.", "method": "Plane-wave PAW DFT in our DFT code, with waves that fade out about a cutoff of 510 eV and end at 561, the one k-point (¼, ¼, ¼) and 0.01 eV of Gaussian smearing. A model of springs sketched routes for this step, with its possible partners and the sides from which they meet. A learned potential followed those, and proposed 3 routes. The meta-GGA r²SCAN took a single point at each one's top, and relaxed the ends of each, with all atoms free in a fixed lattice. It ran a climbing-image nudged elastic band of five inner images on 1 of them. That path dipped under an end, so it was run again from the dip. The screened hybrid HSE06 then relaxed that route's ends and band again. The values in the double range-separated hybrid HISS are single points on HSE06's structures. The values in r²SCAN+rVV10 and the GGA RPBE are single points on r²SCAN's structures. The periodic images of each stage's fitted dipole are removed by this study's own model of layered dielectrics. Every functional's start, top and end were solved with a search for lower electronic states. This is one step at one site of one model, and another mechanism can be lower. The energies have no vibrations, tunnelling or temperature.", "known_errors": "Against 10 measured activation energies of H₂'s reaction with dangling bonds and of the H's loss, with zero-point terms, HSE06 was 0.35 eV off on average (16% of their size). That missed our marks, but beat predicting no change between like cases. The others' mean misses were: HISS 0.36 eV (17%), r²SCAN 0.39 eV (18%). At the Si and Ge of a channel, its barriers counted from H₂ in the gas were on average 0.33 eV too low (21%), and its energies to free an H atom 0.48 eV too high (18%). Some of the measured barriers count from H₂ dissolved in the oxide, which could move that first error by 0.1 eV (6%) either way. Those are all in Si, SiGe, SiC or SiO₂, and no other material's, passivant's or step's energy was checked. In 162 cases drawn at random, a wider search from another seed found a top over 0.1 eV lower in r²SCAN for 11, by up to 1.05 eV (65% of its barrier). In 124 cases, VASP's r²SCAN barrier on the same structures differed by 0.01 eV on average (0.9%).", "notes": ["In r²SCAN another route's end, with the products placed otherwise, lies 1.72 eV under this one's, so the barrier from there is that much higher."], "conventions": "The reaction energy is the end's less the start's. Each is this route's own local minimum, with the reactants or the products side by side, and their lowest form can lie well under it. Atoms keep their numbers in the clean stack, but for added ones and the site's own H, which follow those, and z runs across the layers. Each near atom is given in one periodic image, so a bond may cross the cell's edge. An IAO charge is an atom's charge in our DFT code's intrinsic atomic orbitals.", "bonds_in_HSE06": {"broken": ["Si165–H293", "H294–H295"], "formed": ["Si165–H294", "H293–H295"]}, "barrier_eV": {"HSE06": 2.3, "HISS": 2.53, "r²SCAN": 2.28, "r²SCAN+rVV10": 2.28, "RPBE": 2.14}, "reverse_barrier_eV": {"HSE06": 0.64, "HISS": 0.77, "r²SCAN": 0.56, "r²SCAN+rVV10": 0.55, "RPBE": 0.5}, "reaction_energy_eV": {"HSE06": 1.66, "HISS": 1.77, "r²SCAN": 1.72, "r²SCAN+rVV10": 1.73, "RPBE": 1.65}, "eV over the neutral passivated site alone and H₂ in the gas": {"start": {"HSE06": 0.51, "HISS": 0.43, "r²SCAN": 0.46, "r²SCAN+rVV10": 0.34, "RPBE": 0.84}, "top": {"HSE06": 2.81, "HISS": 2.97, "r²SCAN": 2.74, "r²SCAN+rVV10": 2.62, "RPBE": 2.98}, "end": {"HSE06": 2.16, "HISS": 2.2, "r²SCAN": 2.17, "r²SCAN+rVV10": 2.07, "RPBE": 2.48}}, "agreement_of_the_functionals": {"spread_of_the_barrier": "0.39 eV, or 17% of HSE06's barrier", "all_give_the_reaction_energy_one_sign": true}, "paths": {"HSE06": {"distance_along_it_angstrom": [0.0, 0.73, 1.66, 2.43, 3.31, 3.85, 4.31], "uncorrected_energy_eV": [0.0, 0.07, 0.47, 1.29, 2.3, 1.76, 1.66], "lengths_angstrom": {"Si165–H293": [1.47, 1.46, 1.49, 1.63, 2.19, 2.4, 2.65], "Si165–H294": [3.09, 2.75, 2.38, 2.02, 1.68, 1.5, 1.48], "H293–H295": [2.11, 1.92, 1.72, 1.49, 1.13, 0.77, 0.75], "H294–H295": [0.74, 0.74, 0.74, 0.76, 0.91, 1.33, 1.4]}}, "r²SCAN": {"distance_along_it_angstrom": [0.0, 0.74, 1.28, 1.95, 2.65, 3.34, 4.19], "uncorrected_energy_eV": [0.0, 0.07, 0.23, 0.68, 1.53, 2.28, 1.72], "lengths_angstrom": {"Si165–H293": [1.47, 1.46, 1.47, 1.5, 1.7, 2.13, 2.61], "Si165–H294": [3.13, 2.79, 2.55, 2.3, 1.96, 1.68, 1.48], "H293–H295": [2.13, 1.93, 1.82, 1.65, 1.43, 1.1, 0.76], "H294–H295": [0.74, 0.74, 0.74, 0.74, 0.77, 0.93, 1.37]}}}, "hydrogen's_vibrations_in_r²SCAN": {"moving_atoms_with_all_others_held": ["H293", "H294", "H295"], "harmonic_modes_per_cm": {"start": [247, 310, 441, 582, 739, 842, 901, 2266, 4388], "top": ["795i", 545, 866, 986, 1157, 1345, 1544, 1673, 2338], "end": [492, 531, 690, 794, 864, 1054, 1302, 2138, 4009]}, "zero_point_energy_to_add_eV": {"barrier": {"H": -0.016, "D": -0.012}, "reverse_barrier": {"H": -0.088, "D": -0.062}, "reaction_energy": {"H": 0.072, "D": 0.051}}}, "rates": {"about": "Estimates as (kT/h) exp(−barrier/kT), with any zero-point term above, and with no entropy or tunnelling. They are for atoms that already lie as at that end, so the supply of a reactant isn't in them. A barrier under 0.15 eV has none, nor has a path with no top between its ends, or an end that is held or that lies over a dip. The isotope ratio is from the harmonic partition functions of the modes above. An error of 0.1 eV is a factor of 18 at 125 °C, and of 6 at 400 °C.", "forward at 125 °C": {"log10_per_second": {"HSE06": -16.0, "HISS": -18.9, "r²SCAN": -15.7, "r²SCAN+rVV10": -15.7, "RPBE": -14.0}, "spread_in_decades": 4.9, "rate_over_that_with_D_for_every_moving_H": 2.1}, "forward at 400 °C": {"log10_per_second": {"HSE06": -4.0, "HISS": -5.7, "r²SCAN": -3.8, "r²SCAN+rVV10": -3.8, "RPBE": -2.8}, "spread_in_decades": 2.9, "rate_over_that_with_D_for_every_moving_H": 2.0}, "reverse at 125 °C": {"log10_per_second": {"HSE06": 5.9, "HISS": 4.3, "r²SCAN": 6.9, "r²SCAN+rVV10": 7.1, "RPBE": 7.7}, "spread_in_decades": 3.4, "rate_over_that_with_D_for_every_moving_H": 2.8}, "reverse at 400 °C": {"log10_per_second": {"HSE06": 9.0, "HISS": 8.0, "r²SCAN": 9.6, "r²SCAN+rVV10": 9.7, "RPBE": 10.1}, "spread_in_decades": 2.1, "rate_over_that_with_D_for_every_moving_H": 2.2}}, "electrons_in_HSE06": {"gap of Al₀.₂₅Ga₀.₇₅N, eV": 3.72, "start": {"iao_charges": {"H293": -0.14, "H294": -0.01, "H295": -0.01, "Si165": 1.25}}, "top": {"iao_charges": {"H293": -0.25, "H294": 0.01, "H295": 0.13, "Si165": 1.41}}, "end": {"iao_charges": {"H293": -0.03, "H294": -0.12, "H295": 0.07, "Si165": 1.25}}}, "ends_in_HSE06": {"start": [{"atom": "H293", "bonds_angstrom": {"Si165": 1.469}}, {"atom": "H294", "bonds_angstrom": {"H295": 0.742}}, {"atom": "H295", "bonds_angstrom": {"H294": 0.742}}, {"atom": "Si165", "bonds_angstrom": {"H293": 1.469, "N287": 1.691, "N257": 1.711, "N252": 1.743}, "bond_angles_degrees": [98.6, 104.9, 107.0, 112.9, 116.5, 116.9]}], "end": [{"atom": "H293", "bonds_angstrom": {"H295": 0.753}}, {"atom": "H294", "bonds_angstrom": {"Si165": 1.48}}, {"atom": "H295", "bonds_angstrom": {"H293": 0.753}}, {"atom": "Si165", "bonds_angstrom": {"H294": 1.48, "N287": 1.673, "N257": 1.692, "N252": 1.746}, "bond_angles_degrees": [103.5, 104.2, 104.3, 107.0, 115.2, 121.1]}]}, "near_atoms_in_HSE06_angstrom": {"start": {"H295": [0.14, -1.55, -1.39], "H294": [0.7, -2.04, -1.37], "H293": [0.17, 0.02, 0.02], "Si165": [1.31, -0.09, 0.94], "Si212": [-0.11, 2.03, 1.85], "N284": [-0.93, 1.56, -1.97], "N252": [0.88, 0.77, 2.39], "N239": [-2.58, 0.61, 0.23], "N247": [0.46, 2.68, 0.28], "N287": [2.78, 0.33, 0.22], "N273": [-1.2, -1.19, 2.3], "N257": [1.73, -1.66, 1.47], "N236": [-1.97, -1.25, -1.78], "Si202": [0.42, 2.49, -1.43], "Si227": [-2.35, 0.19, 1.95], "H170": [2.51, -0.97, -1.54], "Si213": [-2.24, 1.83, -0.98], "Si189": [0.49, -2.04, 2.57], "Si234": [-3.21, -0.69, -0.67], "N271": [-1.72, 1.83, 2.39], "Si191": [-2.11, -2.75, -0.88], "N169": [2.69, -1.75, -2.16], "N177": [-0.98, -3.75, -0.13], "H178": [-0.24, -4.04, -0.78], "Si233": [3.95, 0.42, 1.51], "Si210": [3.45, -2.2, 1.18], "N260": [3.28, 1.68, 2.45], "H158": [-0.07, -2.7, -3.77], "N278": [0.66, -4.7, -2.57]}, "top, those over 0.1 Å from the start": {"H295": [0.0, 0.0, 0.0], "H294": [0.55, -0.64, -0.32], "H293": [-0.53, 0.78, 0.61], "Si165": [1.41, -0.14, 1.04], "Si212": [-0.16, 1.93, 1.69], "N239": [-2.7, 0.62, 0.22], "N247": [0.55, 2.74, 0.23], "N169": [2.59, -1.78, -2.13]}, "end, those over 0.1 Å from the start": {"H295": [-0.33, 0.54, 0.22], "H294": [0.54, -0.45, -0.23], "H293": [-0.93, 0.91, 0.49], "Si165": [1.44, -0.2, 0.92], "N252": [0.9, 0.74, 2.29], "N239": [-2.77, 0.65, 0.23], "N257": [1.84, -1.71, 1.57]}}, "run_times": ["r²SCAN relaxation in our DFT code (292 atoms): 58 s on 16 vCPUs (AMD EPYC).", "r²SCAN single point with a search for lower states in our DFT code, 4 runs (292 to 294 atoms): 137 to 459 s each on 16 vCPUs (AMD EPYC, Intel Xeon).", "sketches of the reaction's routes from a model of springs: 3 s on 2 vCPUs (Intel Xeon).", "searches for saddles and their ends with a learned potential, and not DFT (294 atoms): 70 s on one shared H100.", "r²SCAN single point in our DFT code, 3 runs (294 atoms): 67 to 90 s each on 16 vCPUs (AMD EPYC 9755, Intel Xeon 6975P-C).", "r²SCAN relaxation of a reaction's end in our DFT code, 8 runs (294 atoms): 100 to 354 s each on 16 vCPUs (AMD EPYC, Intel Xeon).", "r²SCAN elastic band in our DFT code, 2 runs (294 atoms): 1,903 to 1,911 s each on 16 vCPUs (Intel Xeon).", "HSE06 relaxation in our DFT code (292 atoms): 342 s on 16 vCPUs (AMD EPYC).", "HSE06 single point with a search for lower states in our DFT code (292 atoms): 37 s on one H200.", "HSE06 relaxation of a reaction's end in our DFT code, 2 runs (294 atoms): 334 to 672 s each on 16 vCPUs (AMD EPYC 9R45, Intel Xeon).", "HSE06 elastic band in our DFT code (294 atoms): 3,273 s on 32 vCPUs (Intel Xeon).", "HSE06 single point with a search for lower states in our DFT code, 3 runs (294 atoms): 35 to 40 s each on one H100.", "HISS single point with a search for lower states in our DFT code, 3 runs (294 atoms): 49 to 53 s each on one H100.", "HISS single point with a search for lower states in our DFT code (292 atoms): 59 s on one H200.", "RPBE single point with a search for lower states in our DFT code, 4 runs (292 to 294 atoms): 109 to 370 s each on 16 vCPUs (AMD EPYC, Intel Xeon).", "r²SCAN+rVV10 single point with a search for lower states in our DFT code, 4 runs (292 to 294 atoms): 131 to 369 s each on 16 vCPUs (AMD EPYC, Intel Xeon).", "r²SCAN displacements of hydrogen in our DFT code, 3 runs (294 atoms): 426 to 1,419 s each on 16 vCPUs (AMD EPYC, Intel Xeon)."]}